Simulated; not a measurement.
{"subject": "Diffusion of Ni along the Σ3 (111)[1-10] symmetric tilt boundary of Cu (fcc)", "series": ["Solutes and the host's own atoms diffusing along the Σ3 (111)[1-10] symmetric tilt boundary of Cu (fcc), in which the moving element changes", "Diffusion of Ni along grain boundaries of Cu (fcc), in which the boundary changes", "Diffusion of Ni along the Σ3 (111)[1-10] symmetric tilt boundary of metals, in which the host changes"], "method": "Plane-wave PAW r²SCAN, at a cutoff of 480 eV, with no spin–orbit coupling, zero-point energy, tunnelling or entropy. The periodic cell has 144 sites and one defect, 8.8 Å from its images. Its size is fixed, as are the atoms at its second boundary, 12.4 Å away. The perfect crystal's cell has 108 sites, and meshes that are about as dense. A learned potential proposed the defect's forms and the hops between them, some of several atoms at once, within about 4.5 Å of the boundary. An optimiser of ours then relaxed on r²SCAN's forces the forms that might be lowest, and the forms and saddles of the lowest routes, aiming at 0.03 eV/Å, on 6 k-points and with a Gaussian smearing of 0.25 eV. Hops in which atoms pass from site to site in a ring round the cell were left out. Each relaxed hop was traced from end to end, in steps that move no atom by more than about 1 Å, so a short one may have no points but its ends and its top. No frequencies were calculated. Each energy is a single point on 35 k-points, with a search for lower electronic states, extrapolated from a smearing of 0.15 eV. There the program solves a few k-points and interpolates to the rest, and the search's trials take a coarser mesh. The other methods are such single points on r²SCAN's deciding structures, on 35 k-points, scaled to their own volume of Cu: PBEsol (360 eV, lengths × 0.9964) and RPBE (360 eV, lengths × 1.0269). Lengths, charges and moments are r²SCAN's. A route is a chain of hops that carries Ni on without end, at least partly along the named direction, and its migration barrier is its highest point over that defect's lowest form. A guest and its vacancy or extra atom travel together, within about half the cell's width, so routes on which they part are left out. Each activation energy counts from the lowest state in its own cell, so where the boundary binds the mover it can have a higher one than the crystal and still carry more. An activation energy adds the cost of forming that defect from the lowest state of Ni in the same cell, with the host's atoms taken from or given to the perfect crystal.", "known_errors": "In random cases without a gap, a second search, twice as hard and on another potential, changed the easiest direction's value by 0.03 eV on average (2% of the mean value), and by over 0.1 eV in 4 of 32, and the other direction's by 0.02 eV on average (1% of the mean value), and by over 0.1 eV in 3 of 32. In tests, mostly of metals' grain boundaries, a new search in a cell of about twice the area changed the easiest direction's value by 0.15 eV on average (8% of the mean value), and by over 0.1 eV in 7 of 12, and the other direction's by 0.13 eV on average (6% of the mean value), and by over 0.1 eV in 3 of 11. One ordered boundary or interface at 0 K isn't a real one, which is more disordered and has many routes.", "lab_check": "This sort missed its lab check, of activation energies in metals. Differences between guests in one metal were off by 0.41 eV, or 148% of their measured size. Differences between metals' self-diffusion were off by 0.50 eV, or 54% of their measured size. Most guests' measurements are of the triple product, which includes segregation, and were compared with the route's top over the guest in the perfect crystal. The median of three of our higher-energy boundaries stood for a polycrystal. Each was taken in its easiest direction, though a real polycrystal needs the harder ones too.", "clean_boundary": {"method": "r²SCAN", "crystal": "fcc", "sigma": 3, "disorientation_deg": 60.0, "energy_J_m2": 0.024, "excess_volume_A": -0.0, "work_of_separation_J_m2": 3.15, "roomiest_hole_radius_A": 1.79, "roomiest_hole_radius_in_the_bulk_A": 1.79, "repeat_in_coincidence_cells": 1, "found_by": "A search of 3,379 trials on interatomic potentials, ranked by the learned PET-MAD, varied the grains' slide, the boundary's number of atoms and its repeat, at the crystal's composition. r²SCAN relaxed the lowest candidates, and this is the lowest of those that ended soundly, or the simplest that ties with it."}, "in_the_perfect_crystal": [{"defect": "Ni on a site", "searched": {"PET-MAD": {"starts": 5, "forms": 1}, "r²SCAN": {"forms": 1}}, "forms": [{"form": "A", "Ni": {"neighbours_A": {"Cu": [2.51, 2.51, 2.51, 2.51, 2.52, 2.52, 2.52, 2.52, 2.52, 2.52, 2.52, 2.52]}, "next_atom_beyond_those_A": 3.57, "Voronoi_volume_A3": 11.3, "from_the_nearest_Cu_site_A": 0.0, "Bader_charge_e": -0.08, "moment_muB": -0.0}, "over_the_lowest_form_eV": {"r²SCAN": 0.0}}], "lowest_form_over_the_lowest_state_of_Ni_here_eV": {"r²SCAN": 0.0, "PBEsol": 0.0, "RPBE": 0.0}}, {"defect": "Ni in place of Cu, with one Cu vacancy", "searched": {"PET-MAD": {"starts": 20, "forms": 6, "paths": 10}, "r²SCAN": {"forms": 6, "paths": 2}}, "forms": [{"form": "A", "Ni": {"neighbours_A": {"Cu": [2.51, 2.51, 2.51, 2.51, 2.51, 2.51, 2.51, 2.51, 2.52, 2.52, 2.52, 2.52]}, "next_atom_beyond_those_A": 3.57, "Voronoi_volume_A3": 11.2, "from_the_nearest_Cu_site_A": 0.01, "Bader_charge_e": -0.09, "moment_muB": 0.0}, "emptiest_Cu_site_before_it_was_emptied": {"neighbours_A": {"Cu": [2.53, 2.53, 2.53, 2.53, 2.53, 2.53, 2.53, 2.53, 2.53, 2.53, 2.53, 2.53]}, "next_atom_beyond_those_A": 3.58, "Voronoi_volume_A3": 11.4}, "nearest_atom_to_that_site_now_A": 2.49, "Ni_to_that_A": 3.57, "over_the_lowest_form_eV": {"r²SCAN": 0.0}}, {"form": "B", "Ni": {"neighbours_A": {"Cu": [2.51, 2.51, 2.51, 2.51, 2.51, 2.51, 2.52, 2.52, 2.52, 2.52, 2.52, 2.54]}, "next_atom_beyond_those_A": 3.57, "Voronoi_volume_A3": 11.3, "from_the_nearest_Cu_site_A": 0.0, "Bader_charge_e": -0.08, "moment_muB": 0.0}, "emptiest_Cu_site_before_it_was_emptied": {"neighbours_A": {"Cu": [2.53, 2.53, 2.53, 2.53, 2.53, 2.53, 2.53, 2.53, 2.53, 2.53, 2.53, 2.53]}, "next_atom_beyond_those_A": 3.58, "Voronoi_volume_A3": 11.4}, "nearest_atom_to_that_site_now_A": 2.49, "Ni_to_that_A": 5.06, "over_the_lowest_form_eV": {"r²SCAN": 0.04}}, {"form": "C", "Ni": {"neighbours_A": {"Cu": [2.49, 2.49, 2.49, 2.49, 2.51, 2.51, 2.51, 2.51, 2.51, 2.51, 2.51]}, "next_atom_beyond_those_A": 3.56, "Voronoi_volume_A3": 11.9, "from_the_nearest_Cu_site_A": 0.0, "Bader_charge_e": -0.08, "moment_muB": -0.0}, "emptiest_Cu_site_before_it_was_emptied": {"neighbours_A": {"Cu": [2.53, 2.53, 2.53, 2.53, 2.53, 2.53, 2.53, 2.53, 2.53, 2.53, 2.53, 2.53]}, "next_atom_beyond_those_A": 3.58, "Voronoi_volume_A3": 11.4}, "nearest_atom_to_that_site_now_A": 2.48, "Ni_to_that_A": 2.53, "over_the_lowest_form_eV": {"r²SCAN": 0.09}}], "lowest_form_over_the_lowest_state_of_Ni_here_eV": {"r²SCAN": 1.14, "PBEsol": 1.24, "RPBE": 0.99}, "main_hops": [{"hop": 1, "between_forms": ["C", "C"], "atoms_that_move_A": [["Ni", 2.52]], "Ni_at_the_top": {"neighbours_A": {"Cu": [2.33, 2.33, 2.33, 2.33, 2.69, 2.7, 2.7, 2.7]}, "next_atom_beyond_those_A": 3.3, "Voronoi_volume_A3": 14.2, "Bader_charge_e": 0.02, "moment_muB": -0.0}, "top_over_its_two_ends_eV": {"r²SCAN": [1.05, 1.05]}, "top_over_the_lowest_form_eV": {"r²SCAN": 1.14}}], "lowest_route_in_any_direction": {"hops_in_a_repeat": 5, "repeat_A": 2.53, "highest_hop": 1, "migration_barrier_eV": {"r²SCAN": 1.14, "PBEsol": 1.14, "RPBE": 0.99}}}, {"defect": "Ni as an interstitial, or on a site beside an interstitial Cu atom", "not_calculated": "The learned potential put this defect's forms, and any routes that it found, over 1 eV above another's."}], "at_the_boundary": [{"defect": "Ni on a site", "searched": {"PET-MAD": {"starts": 15, "forms": 3}, "r²SCAN": {"forms": 3}}, "forms": [{"form": "A", "Ni": {"height_A": 4.13, "neighbours_A": {"Cu": [2.51, 2.51, 2.51, 2.51, 2.51, 2.51, 2.51, 2.52, 2.52, 2.52, 2.52, 2.52]}, "next_atom_beyond_those_A": 3.57, "Voronoi_volume_A3": 11.2, "from_the_nearest_Cu_site_A": 0.01, "Bader_charge_e": -0.08, "moment_muB": 0.0}, "over_the_lowest_form_eV": {"r²SCAN": 0.0}}, {"form": "B", "Ni": {"height_A": 0.0, "neighbours_A": {"Cu": [2.51, 2.51, 2.52, 2.52, 2.52, 2.52, 2.52, 2.52, 2.52, 2.52, 2.52, 2.52]}, "next_atom_beyond_those_A": 3.57, "Voronoi_volume_A3": 11.3, "from_the_nearest_Cu_site_A": 0.02, "Bader_charge_e": -0.08, "moment_muB": -0.0}, "over_the_lowest_form_eV": {"r²SCAN": 0.03}}], "lowest_form_over_the_lowest_state_of_Ni_here_eV": {"r²SCAN": 0.0, "PBEsol": 0.0, "RPBE": 0.0}}, {"defect": "Ni in place of Cu, with one Cu vacancy", "searched": {"PET-MAD": {"starts": 59, "forms": 27, "paths": 45}, "r²SCAN": {"forms": 22, "paths": 3, "further_tops_looked_at": 4}}, "forms": [{"form": "A", "Ni": {"height_A": 4.13, "neighbours_A": {"Cu": [2.51, 2.51, 2.51, 2.51, 2.51, 2.51, 2.51, 2.51, 2.52, 2.52, 2.52, 2.53]}, "next_atom_beyond_those_A": 3.56, "Voronoi_volume_A3": 11.3, "from_the_nearest_Cu_site_A": 0.0, "Bader_charge_e": -0.08, "moment_muB": -0.0}, "emptiest_Cu_site_before_it_was_emptied": {"height_A": 2.07, "neighbours_A": {"Cu": [2.53, 2.53, 2.53, 2.53, 2.53, 2.53, 2.53, 2.53, 2.53, 2.53, 2.53, 2.53]}, "next_atom_beyond_those_A": 3.57, "Voronoi_volume_A3": 11.4}, "nearest_atom_to_that_site_now_A": 2.48, "Ni_to_that_A": 4.38, "over_the_lowest_form_eV": {"r²SCAN": 0.0}}, {"form": "B", "Ni": {"height_A": 0.01, "neighbours_A": {"Cu": [2.51, 2.51, 2.51, 2.51, 2.52, 2.52, 2.52, 2.52, 2.52, 2.52, 2.52, 2.55]}, "next_atom_beyond_those_A": 3.57, "Voronoi_volume_A3": 11.3, "from_the_nearest_Cu_site_A": 0.02, "Bader_charge_e": -0.08, "moment_muB": -0.0}, "emptiest_Cu_site_before_it_was_emptied": {"height_A": 4.13, "neighbours_A": {"Cu": [2.53, 2.53, 2.53, 2.53, 2.53, 2.53, 2.53, 2.53, 2.53, 2.53, 2.53, 2.53]}, "next_atom_beyond_those_A": 3.57, "Voronoi_volume_A3": 11.4}, "nearest_atom_to_that_site_now_A": 2.48, "Ni_to_that_A": 5.06, "over_the_lowest_form_eV": {"r²SCAN": 0.05}}, {"form": "C", "Ni": {"height_A": 4.14, "neighbours_A": {"Cu": [2.51, 2.51, 2.51, 2.51, 2.51, 2.51, 2.51, 2.51, 2.52, 2.54, 2.54, 2.54]}, "next_atom_beyond_those_A": 3.57, "Voronoi_volume_A3": 11.3, "from_the_nearest_Cu_site_A": 0.01, "Bader_charge_e": -0.07, "moment_muB": -0.0}, "emptiest_Cu_site_before_it_was_emptied": {"height_A": 4.13, "neighbours_A": {"Cu": [2.53, 2.53, 2.53, 2.53, 2.53, 2.53, 2.53, 2.53, 2.53, 2.53, 2.53, 2.53]}, "next_atom_beyond_those_A": 3.57, "Voronoi_volume_A3": 11.4}, "nearest_atom_to_that_site_now_A": 2.48, "Ni_to_that_A": 5.05, "over_the_lowest_form_eV": {"r²SCAN": 0.07}}, {"form": "D", "Ni": {"height_A": 0.0, "neighbours_A": {"Cu": [2.49, 2.49, 2.5, 2.5, 2.51, 2.51, 2.51, 2.51, 2.51, 2.52, 2.52]}, "next_atom_beyond_those_A": 3.56, "Voronoi_volume_A3": 12.0, "from_the_nearest_Cu_site_A": 0.02, "Bader_charge_e": -0.08, "moment_muB": -0.0}, "emptiest_Cu_site_before_it_was_emptied": {"height_A": 0.0, "neighbours_A": {"Cu": [2.53, 2.53, 2.53, 2.53, 2.53, 2.53, 2.53, 2.53, 2.53, 2.53, 2.53, 2.53]}, "next_atom_beyond_those_A": 3.58, "Voronoi_volume_A3": 11.4}, "nearest_atom_to_that_site_now_A": 2.48, "Ni_to_that_A": 2.55, "over_the_lowest_form_eV": {"r²SCAN": 0.09}}], "lowest_form_over_the_lowest_state_of_Ni_here_eV": {"r²SCAN": 1.17, "PBEsol": 1.27, "RPBE": 1.0}, "main_hops": [{"hop": 1, "between_forms": ["D", "D"], "atoms_that_move_A": [["Ni", 2.56]], "Ni_at_the_top": {"height_A": 0.0, "neighbours_A": {"Cu": [2.25, 2.34, 2.34, 2.38, 2.64, 2.64, 2.64, 2.64]}, "next_atom_beyond_those_A": 3.2, "Voronoi_volume_A3": 14.0, "Bader_charge_e": 0.01, "moment_muB": -0.0}, "top_over_its_two_ends_eV": {"r²SCAN": [0.98, 0.98]}, "top_over_the_lowest_form_eV": {"r²SCAN": 1.07}}], "lowest_route_along_[1-10]": {"hops_in_a_repeat": 4, "repeat_A": {"[1-10]": 2.53, "[11-2]": 0.0}, "highest_hop": 1, "migration_barrier_eV": {"r²SCAN": 1.07, "PBEsol": 1.08, "RPBE": 0.93}}, "lowest_route_along_[11-2]": {"hops_in_a_repeat": 4, "repeat_A": {"[1-10]": 1.26, "[11-2]": 2.19}, "highest_hop": 1, "migration_barrier_eV": {"r²SCAN": 1.07, "PBEsol": 1.08, "RPBE": 0.93}}}, {"defect": "Ni as an interstitial, or on a site beside an interstitial Cu atom", "not_calculated": "The learned potential put this defect's forms, and any routes that it found, over 1 eV above another's."}], "result": {"in the perfect crystal": {"carried_in_r²SCAN_by": "Ni in place of Cu, with one Cu vacancy", "activation_energy_eV": {"r²SCAN": 2.28, "PBEsol": 2.38, "RPBE": 1.98}}, "along [1-10]": {"carried_in_r²SCAN_by": "Ni in place of Cu, with one Cu vacancy", "activation_energy_eV": {"r²SCAN": 2.24, "PBEsol": 2.35, "RPBE": 1.93}}, "along [11-2]": {"carried_in_r²SCAN_by": "Ni in place of Cu, with one Cu vacancy", "activation_energy_eV": {"r²SCAN": 2.24, "PBEsol": 2.35, "RPBE": 1.93}}, "segregation_energy_eV_negative_if_bound": {"r²SCAN": 0.0, "PBEsol": 0.0, "RPBE": 0.0}, "easiest_top_over_the_lowest_state_in_the_perfect_crystal_eV": {"r²SCAN": 2.24, "PBEsol": 2.35, "RPBE": 1.93}, "easiest_direction_less_the_perfect_crystal_eV": {"r²SCAN": -0.04, "PBEsol": -0.03, "RPBE": -0.04}, "agreement": "In r²SCAN, PBEsol and RPBE the difference is within 0.05 eV of zero.", "with_the_segregation_energy_counted": {"about": "That difference plus the segregation energy is the change in the activation energy of the flux of Ni, while it's dilute and in equilibrium with the perfect crystal. A strongly bound one soon fills its sites, and then gains less.", "easiest_direction_less_the_perfect_crystal_eV": {"r²SCAN": -0.04, "PBEsol": -0.03, "RPBE": -0.04}, "agreement": "In r²SCAN, PBEsol and RPBE the difference is within 0.05 eV of zero."}, "log10_rates": {"about": "The common logarithm of (kT/h) exp(−E/kT), per second, with that activation energy as E. The prefactor is assumed, and entropies and correlation are left out, so it may be off by a few powers of ten.", "at_100_C": {"easiest direction": {"r²SCAN": -17.4, "PBEsol": -18.8, "RPBE": -13.2, "spread": 5.6}, "perfect crystal": {"r²SCAN": -17.9, "PBEsol": -19.3, "RPBE": -13.9, "spread": 5.4}}, "at_400_C": {"easiest direction": {"r²SCAN": -3.6, "PBEsol": -4.4, "RPBE": -1.3, "spread": 3.1}, "perfect crystal": {"r²SCAN": -3.9, "PBEsol": -4.7, "RPBE": -1.7, "spread": 3.0}}}}, "structures": {"of": "Ni in place of Cu, with one Cu vacancy, at the boundary, relaxed in r²SCAN", "cell_A": [[7.5851, -4.3793, 0.0], [7.5851, 4.3793, 0.0], [0.0, 0.0, 24.7719]], "boundary_at_z_A": 12.39, "symbols": "Cu Cu Cu Cu Cu Cu Cu Cu Cu Cu Cu Cu Cu Cu Cu Cu Cu Cu Cu Cu Cu Cu Cu Cu Cu Cu Cu Cu Cu Cu Cu Cu Cu Cu Cu Cu Cu Cu Cu Cu Cu Cu Cu Cu Cu Cu Cu Cu Cu Cu Cu Cu Cu Cu Cu Cu Cu Cu Cu Cu Cu Cu Cu Cu Cu Cu Cu Cu Cu Cu Cu Cu Cu Cu Cu Cu Cu Cu Cu Cu Cu Cu Cu Cu Cu Cu Cu Cu Cu Cu Cu Cu Cu Cu Cu Cu Cu Cu Cu Cu Cu Cu Cu Cu Cu Cu Cu Cu Cu Cu Cu Cu Cu Cu Cu Cu Cu Cu Cu Cu Cu Cu Cu Cu Cu Cu Cu Cu Cu Cu Cu Cu Cu Cu Cu Cu Cu Cu Cu Cu Cu Cu Ni", "lowest_form_A": [[1.26, 0.0, 0.0], [3.79, -0.0, 0.0], [5.06, 2.19, 0.0], [5.06, -2.19, 0.0], [6.32, -0.0, 0.0], [7.58, 2.19, 0.0], [7.58, -2.19, 0.0], [8.85, 0.0, 0.0], [10.11, 2.19, 0.0], [10.11, -2.19, 0.0], [11.38, -0.0, 0.0], [13.91, -0.0, 0.0], [1.26, 1.46, 2.07], [2.53, 0.73, 4.14], [1.26, 0.01, 6.21], [2.53, 0.74, 10.3], [1.26, 0.01, 12.37], [2.52, 0.73, 14.43], [1.26, 1.46, 16.5], [1.26, 0.0, 18.57], [2.52, 0.73, 20.63], [1.26, 1.46, 22.7], [3.79, 1.46, 2.07], [5.06, 0.73, 4.14], [3.79, 0.0, 6.21], [3.79, 1.46, 8.28], [3.79, 0.02, 12.35], [5.05, 0.73, 14.43], [3.79, 1.46, 16.5], [3.79, 0.0, 18.57], [5.05, 0.73, 20.64], [3.79, 1.46, 22.7], [5.06, 3.65, 2.07], [6.32, 2.92, 4.14], [5.05, 2.19, 6.21], [5.05, 3.65, 8.26], [6.3, 2.91, 10.31], [5.05, 2.18, 12.35], [6.31, 2.92, 14.44], [5.05, 3.65, 16.5], [5.05, 2.19, 18.57], [6.32, 2.92, 20.64], [5.06, 3.65, 22.7], [5.06, -0.73, 2.07], [6.32, -1.46, 4.14], [5.06, -2.18, 6.2], [5.05, -0.7, 8.28], [6.3, -1.43, 10.31], [5.04, -2.17, 12.37], [6.31, -1.45, 14.44], [5.05, -0.73, 16.5], [5.05, -2.19, 18.57], [6.32, -1.46, 20.64], [5.06, -0.73, 22.7], [6.32, 1.46, 2.07], [7.58, 0.73, 4.14], [6.32, 0.0, 6.21], [6.3, 1.46, 8.28], [7.55, 0.73, 10.31], [6.3, 0.01, 12.35], [7.58, 0.73, 14.44], [6.32, 1.46, 16.5], [6.32, 0.0, 18.57], [7.58, 0.73, 20.64], [6.32, 1.46, 22.7], [7.58, 3.65, 2.07], [8.85, 2.92, 4.14], [7.58, 2.19, 6.2], [7.58, 3.66, 8.26], [8.84, 2.92, 10.31], [7.57, 2.19, 12.37], [8.84, 2.92, 14.44], [7.58, 3.65, 16.5], [7.58, 2.19, 18.57], [8.85, 2.92, 20.64], [7.58, 3.65, 22.7], [7.58, -0.73, 2.07], [8.85, -1.46, 4.14], [7.59, -2.19, 6.21], [7.58, -0.73, 8.26], [8.84, -1.46, 10.3], [7.57, -2.18, 12.37], [8.84, -1.46, 14.44], [7.58, -0.73, 16.5], [7.58, -2.19, 18.57], [8.85, -1.46, 20.64], [7.58, -0.73, 22.7], [8.85, 1.46, 2.07], [10.11, 0.73, 4.13], [8.85, 0.0, 6.2], [8.84, 1.46, 8.26], [10.11, 0.73, 10.31], [8.83, 0.01, 12.37], [10.11, 0.73, 14.44], [8.84, 1.46, 16.5], [8.85, 0.0, 18.57], [10.11, 0.73, 20.63], [8.85, 1.46, 22.7], [10.11, 3.65, 2.07], [11.38, 2.92, 4.14], [10.1, 2.19, 6.2], [10.1, 3.67, 8.26], [11.38, 2.95, 10.31], [10.11, 2.2, 12.37], [11.37, 2.93, 14.44], [10.11, 3.65, 16.5], [10.11, 2.19, 18.57], [11.38, 2.92, 20.64], [10.11, 3.65, 22.7], [10.11, -0.73, 2.07], [11.37, -1.46, 4.14], [10.11, -2.19, 6.21], [10.11, -0.74, 8.26], [11.38, -1.48, 10.31], [10.11, -2.18, 12.37], [11.37, -1.46, 14.44], [10.11, -0.73, 16.5], [10.11, -2.19, 18.57], [11.37, -1.46, 20.64], [10.11, -0.73, 22.7], [11.38, 1.46, 2.07], [12.64, 0.73, 4.13], [11.37, 0.01, 6.2], [11.37, 1.47, 8.26], [12.64, 0.74, 10.31], [11.37, 0.0, 12.37], [12.64, 0.74, 14.44], [11.37, 1.46, 16.5], [11.37, 0.0, 18.57], [12.64, 0.73, 20.64], [11.38, 1.46, 22.7], [13.9, 1.46, 2.07], [15.17, 0.73, 4.13], [13.9, 0.01, 6.2], [13.91, 1.47, 8.26], [15.17, 0.74, 10.3], [13.9, 0.0, 12.37], [15.16, 0.73, 14.43], [13.9, 1.46, 16.5], [13.9, 0.0, 18.57], [15.17, 0.73, 20.63], [13.9, 1.46, 22.7], [1.26, 1.46, 8.26]], "top_of_the_easiest_route_A": [[1.26, 0.0, 0.0], [3.79, 0.0, 0.0], [5.06, 2.19, 0.0], [5.06, -2.19, 0.0], [6.32, 0.0, 0.0], [7.58, 2.19, 0.0], [7.58, -2.19, 0.0], [8.85, 0.0, 0.0], [10.11, 2.19, 0.0], [10.11, -2.19, 0.0], [11.38, 0.0, 0.0], [13.91, 0.0, 0.0], [1.26, 1.46, 2.07], [2.53, 0.73, 4.14], [1.26, -0.0, 6.2], [1.25, 1.47, 8.24], [2.52, 0.79, 10.26], [2.52, 0.78, 14.51], [1.25, 1.47, 16.53], [1.26, -0.0, 18.57], [2.52, 0.73, 20.64], [1.26, 1.46, 22.7], [3.79, 1.46, 2.07], [5.05, 0.73, 4.14], [3.79, -0.0, 6.2], [3.79, 1.47, 8.24], [5.02, 0.72, 10.35], [5.02, 0.72, 14.42], [3.79, 1.47, 16.53], [3.79, -0.0, 18.57], [5.05, 0.73, 20.64], [3.79, 1.46, 22.7], [5.06, 3.65, 2.07], [6.32, 2.92, 4.14], [5.06, 2.2, 6.19], [5.06, 3.66, 8.26], [6.32, 2.92, 10.33], [5.04, 2.14, 12.39], [6.32, 2.92, 14.44], [5.05, 3.66, 16.51], [5.06, 2.2, 18.58], [6.32, 2.92, 20.64], [5.06, 3.65, 22.7], [5.05, -0.73, 2.07], [6.32, -1.46, 4.14], [5.06, -2.19, 6.21], [5.05, -0.73, 8.29], [6.31, -1.46, 10.33], [5.02, -2.18, 12.39], [6.31, -1.46, 14.44], [5.04, -0.73, 16.49], [5.06, -2.19, 18.56], [6.32, -1.46, 20.64], [5.05, -0.73, 22.7], [6.32, 1.46, 2.07], [7.58, 0.73, 4.14], [6.31, 0.0, 6.21], [6.31, 1.46, 8.27], [7.57, 0.74, 10.33], [6.28, -0.01, 12.39], [7.57, 0.74, 14.44], [6.3, 1.46, 16.5], [6.31, 0.0, 18.57], [7.58, 0.73, 20.64], [6.32, 1.46, 22.7], [7.58, 3.65, 2.07], [8.85, 2.92, 4.14], [7.58, 2.19, 6.21], [7.59, 3.65, 8.29], [8.87, 2.96, 10.4], [7.59, 2.2, 12.39], [8.87, 2.95, 14.37], [7.58, 3.65, 16.48], [7.58, 2.19, 18.56], [8.85, 2.92, 20.63], [7.58, 3.65, 22.7], [7.58, -0.73, 2.07], [8.85, -1.46, 4.13], [7.58, -2.18, 6.19], [7.58, -0.72, 8.26], [8.83, -1.46, 10.31], [7.57, -2.24, 12.39], [8.83, -1.46, 14.46], [7.58, -0.72, 16.51], [7.58, -2.18, 18.58], [8.84, -1.46, 20.64], [7.58, -0.73, 22.7], [8.85, 1.46, 2.07], [10.11, 0.73, 4.14], [8.84, 0.01, 6.2], [8.84, 1.47, 8.28], [10.11, 0.7, 10.3], [8.79, -0.08, 12.39], [10.11, 0.7, 14.47], [8.84, 1.47, 16.49], [8.84, 0.01, 18.57], [10.11, 0.73, 20.64], [8.85, 1.46, 22.7], [10.11, 3.65, 2.07], [11.38, 2.92, 4.14], [10.11, 2.19, 6.21], [10.11, 3.65, 8.28], [11.34, 2.96, 10.4], [10.1, 1.93, 12.39], [11.34, 2.96, 14.37], [10.11, 3.65, 16.49], [10.11, 2.19, 18.56], [11.37, 2.92, 20.63], [10.11, 3.65, 22.7], [10.11, -0.73, 2.07], [11.38, -1.46, 4.13], [10.11, -2.18, 6.19], [10.11, -0.72, 8.25], [11.38, -1.46, 10.31], [10.1, -2.19, 12.39], [11.38, -1.46, 14.46], [10.11, -0.72, 16.52], [10.11, -2.18, 18.59], [11.38, -1.46, 20.64], [10.11, -0.73, 22.7], [11.38, 1.46, 2.07], [12.64, 0.73, 4.14], [11.38, 0.01, 6.2], [11.38, 1.47, 8.28], [12.64, 0.74, 10.33], [11.41, -0.07, 12.39], [12.64, 0.74, 14.44], [11.38, 1.47, 16.49], [11.38, 0.01, 18.57], [12.64, 0.73, 20.64], [11.38, 1.46, 22.7], [13.9, 1.46, 2.07], [15.17, 0.73, 4.14], [13.91, 0.0, 6.21], [13.91, 1.46, 8.27], [15.19, 0.72, 10.36], [13.92, -0.01, 12.39], [15.19, 0.72, 14.42], [13.91, 1.46, 16.5], [13.91, 0.0, 18.57], [15.17, 0.73, 20.64], [13.9, 1.46, 22.7], [2.51, -0.2, 12.39]]}, "run_times": ["search for forms and paths on the learned potential PET-MAD, 14 runs (107 to 144 atoms): 2 to 5,309 s each on 8 vCPUs (AMD EPYC, Intel Xeon).", "search for forms and paths on the learned potential PET-MAD, 2 runs (143 to 145 atoms): 219 to 6,121 s each on 16 vCPUs (AMD EPYC).", "force constants on the learned potential PET-MAD, from which DFT's optimiser starts, 18 runs (143 to 144 atoms): 40 to 139 s each on 8 vCPUs (AMD EPYC, Intel Xeon).", "r²SCAN relaxations of forms, paths and saddles in the DFT code, 18 runs (143 to 144 atoms): 17 to 81 s each on one H100.", "r²SCAN single point, with a search for lower electronic states, in the DFT code, 7 runs (143 to 144 atoms): 39 to 47 s each on one H100.", "PBEsol stresses of the perfect crystal, for its lattice, in the DFT code (1 atoms): 4 s on 16 vCPUs (AMD EPYC).", "PBEsol single point, with a search for lower electronic states, in the DFT code, 5 runs (143 to 144 atoms): 27 to 34 s each on one H100.", "RPBE stresses of the perfect crystal, for its lattice, in the DFT code (1 atoms): 5 s on 16 vCPUs (AMD EPYC).", "RPBE single point, with a search for lower electronic states, in the DFT code, 5 runs (143 to 144 atoms): 30 to 40 s each on one H100.", "r²SCAN relaxations of forms, paths and saddles in the DFT code (143 atoms): 1,374 s on 16 vCPUs (AMD EPYC 9755).", "r²SCAN single point, with a search for lower electronic states, in the DFT code, 6 runs (107 to 144 atoms): 26 to 50 s each on one H200.", "PBEsol single point, with a search for lower electronic states, in the DFT code (144 atoms): 567 s on 16 vCPUs (AMD EPYC).", "RPBE single point, with a search for lower electronic states, in the DFT code (144 atoms): 441 s on 16 vCPUs (AMD EPYC).", "r²SCAN relaxations of forms, paths and saddles in the DFT code, 8 runs (107 to 108 atoms): 525 to 1,811 s each on 8 vCPUs (AMD EPYC, Intel Xeon).", "PBEsol single point, with a search for lower electronic states, in the DFT code, 4 runs (107 to 108 atoms): 20 to 27 s each on one H200.", "RPBE single point, with a search for lower electronic states, in the DFT code, 4 runs (107 to 108 atoms): 22 to 27 s each on one H200.", "r²SCAN single point, with a search for lower electronic states, in the DFT code (108 atoms): 338 s on 16 vCPUs (AMD EPYC).", "PBEsol single point, with a search for lower electronic states, in the DFT code (108 atoms): 311 s on 8 vCPUs (AMD EPYC).", "RPBE single point, with a search for lower electronic states, in the DFT code (108 atoms): 339 s on 8 vCPUs (AMD EPYC)."]}